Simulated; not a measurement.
{"formula": "Zr2Co5B4", "space_group": "Fmmm", "property": "electric field gradients and quadrupole couplings", "method": {"name": "r²SCAN", "program": "dft", "known_error": "In our tests on 74 crystals, 83 quadrupole couplings of various elements lay typically 10% from the measured ones, and within 25% four times in five, though small ones can be far off."}, "notes": ["The gradients are for atoms at rest. Vzz is the tensor's principal value of largest size. A coupling is the size of eQVzz/h, for the isotope's tabulated quadrupole moment Q (Stone, IAEA, INDC(NDS)-0833, 2021). A site's number counts its element's sites in the structure's order.", "The remaining notes are on the crystal's structure and ground state.", "r²SCAN puts the magnetic metals Cr, Fe and Co too low in energy beside many of their compounds, so one that has been made can seem unstable, most of all where that element is among its competing phases."], "caution": "Some of these results are doubtful; see the notes after them.", "values": {"sites": {"Zr": {"Vzz_1e21_V_per_m2": 5.14, "asymmetry": 0.15, "isotope": "91Zr", "quadrupole_coupling_size_MHz": 21.9, "highest_NQR_line_MHz": 6.53}, "Co1": {"Vzz_1e21_V_per_m2": -3.31, "asymmetry": 0.03, "isotope": "59Co", "quadrupole_coupling_size_MHz": 33.6, "highest_NQR_line_MHz": 7.21}, "Co2": {"Vzz_1e21_V_per_m2": -3.95, "asymmetry": 0.31, "isotope": "59Co", "quadrupole_coupling_size_MHz": 40.2, "highest_NQR_line_MHz": 8.52}, "Co3": {"Vzz_1e21_V_per_m2": 4.94, "asymmetry": 0.83, "isotope": "59Co", "quadrupole_coupling_size_MHz": 50.2, "highest_NQR_line_MHz": 9.97}, "B": {"Vzz_1e21_V_per_m2": 0.93, "asymmetry": 0.68, "Vzz_axis": "at 78° to its shortest bond (to Co)", "isotope": "11B", "quadrupole_coupling_size_MHz": 0.913, "highest_NQR_line_MHz": 0.49}}}, "structure": {"cell": {"a": 4.885, "b": 8.822, "c": 10.626}, "sites": [["Zr", "8i", 0, 0, 0.355], ["Co", "4a", 0, 0, 0], ["Co", "8e", 0.25, 0.25, 0], ["Co", "8f", 0.25, 0.25, 0.25], ["B", "16m", 0, 0.1447, 0.1374]], "relaxed_in": "r²SCAN", "starting_structure": "a calculated one from the Alexandria database"}, "ground_state": {"method": "r²SCAN", "program": "dft", "energy_above_hull_meV_per_atom": 105, "magnetic_order": "none"}, "notes_on_the_results": {"notes": ["By Löwdin's projections, B's p orbital along the axis of Vzz holds 0.86 electrons, and the two across it 0.96 each on average. These counts move charge from anions to cations, so they compare only between sites with like neighbours, and to about 0.03 electron. In our tests an imbalance of under 0.2 electron followed the gradient poorly.", "At Zr, Co1, Co2 and Co3, a coarser mesh of k-points may change the gradient by up to a quarter, or by 0.04 × 10²¹ V/m² where it is small.", "Where the asymmetry is near 1, Vzz's sign and axis say little."]}, "run_times": {"this_property": ["r²SCAN single point with electric field gradients (11 atoms, 1,620 k-points): 29 s on 16 vCPUs (Intel Xeon).", "r²SCAN single point with electric field gradients (11 atoms, 720 k-points): 39 s on 4 vCPUs (Intel Xeon).", "r²SCAN single point (11 atoms, 720 k-points): 61 s on 4 vCPUs (Intel Xeon).", "Together these used 14 vCPU-minutes."]}}